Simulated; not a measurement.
{"formula": "CaYAuZn", "space_group": "F-43m", "property": "Mössbauer parameters", "of": {"nucleus": "197Au"}, "method": {"name": "r²SCAN", "program": "dft", "known_error": "In our tests on ten salts, and no alloy, its splittings missed the measured ones by 0.4 mm/s on average, and by as much where they were small."}, "notes": ["The parameters are for atoms at rest. They are calculated with harder PAW data than usual. Velocities are for the γ ray of 77.3 keV.", "The line was fitted to shifts from −1.47 to +2.45 mm/s, so one outside that range may be further off.", "The values leave out spin–orbit coupling."], "values": {"sites": {"Au": {"isomer_shift_mm_per_s": null, "quadrupole_splitting_mm_per_s": 0}}}, "structure": {"cell": {"a": 7.164}, "sites": [["Ca", "4a", 0, 0, 0], ["Y", "4b", 0.5, 0.5, 0.5], ["Au", "4c", 0.25, 0.25, 0.25], ["Zn", "4d", 0.75, 0.75, 0.75]], "relaxed_in": "r²SCAN", "starting_structure": "a calculated one from the Open Quantum Materials Database"}, "ground_state": {"method": "r²SCAN", "program": "dft", "energy_above_hull_meV_per_atom": 68, "magnetic_order": "none"}, "notes_on_the_results": {"notes": ["At Au the isomer shift comes out as +5.82 mm/s.", "By Löwdin's projections, Au's d orbitals hold 9.63 electrons. These counts move charge from anions to cations, so they compare only between sites with like neighbours, and to about 0.03 electron.", "The isomer shift is against a source in Pt, from the density at the nucleus by a straight line that is fitted to the measured shifts of 12 sites. It misses those by nearly a fifth of their range, so the shift isn't given as a value."]}, "run_times": {"this_property": ["r²SCAN single point with electric field gradients, 2 runs (4 atoms, 800 eV cutoff): 29 s (16×16×16 k-mesh) and 67 s (22×22×22 k-mesh) on 4 vCPUs (AMD EPYC).", "r²SCAN single point (4 atoms, 13×13×13 k-mesh): 12 s on 4 vCPUs (AMD EPYC).", "Together these used 7.2 vCPU-minutes."]}}